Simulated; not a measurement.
{"step": "WOBr2* → WBr2* + O*", "face": "W(110)", "about": "Part of a network of reactions for the thermal atomic layer deposition of W on itself. The slab was cut from the crystal at rev-vdW-DF2's lattice (a = 3.172 Å), and is 6.7 Å thick, with its lowest 50% of atoms held. In rev-vdW-DF2's tests of this slab with Cl, CO and an adatom, a finer k-mesh than the energies' moved an energy of adsorption by up to 0.04 eV (2.1%), a wider cell (where the site was the same) by 0.010 eV (0.5%), and more held layers by 0.02 eV (0.8%), where the percentages are of those energies' mean size.", "method": "Plane-wave PAW DFT in our DFT code. rev-vdW-DF2 made the structures and vibrations, from starts that learned potentials proposed, and r²SCAN+rVV10, optB88-vdW and RPBE are single points on those structures. optB88-vdW is close kin to rev-vdW-DF2, so their agreement shows little, and RPBE has no dispersion, so it binds large fragments too weakly. A star marks what is adsorbed. Each fragment is alone in its cell on a clean face, where a film that grows is crowded and rough. Energies are electronic, with no zero-point energy unless they say so. The slab is W64, with its lowest 32 atoms held, in a cell of 1.14 nm² by 25 Å, with a dipole correction. Its k-mesh is 3×3 for structures and 3×3 for energies, which are extrapolated from a Gaussian smearing of 0.2 eV. Each energy had a search for lower electronic states. rev-vdW-DF2's also tested for a magnet, and the other methods have spin only where it found one. Wavenumbers are with the slab held still, so by the reduced mass the stretch of a bond to one of its atoms is too low, by up to about half where that atom is much the lighter. Reactants and products are each at their lowest found, and apart, from runs that aren't among those timed here. Atoms count as bonded within 1.22 times the sum of their covalent radii plus 0.1 Å, and hollows of different stacking aren't told apart.", "search": "The learned potential PET-MAD began 18 scans and 40 guesses with the bonds half made, and refined the lowest, which it also tried at 24 other places. Another learned potential climbed from 32 copies of the lowest tops. DFT tried 3 of the lowest paths, and a lower one may exist. Moves between sites and conformers are taken to be faster than the step. One calculator jumped between all these structures, which is the likely cause of any warning on its trajectory's energy.", "known_errors": ["Against 15 barriers of small molecules on Ru, Rh, Ir and NiAl, derived from measurements (three are those of functionals that match molecular beams, one of them RPBE), the mean absolute error was 0.41 eV (46% of the mean size) in rev-vdW-DF2, 0.50 (55%) in r²SCAN+rVV10, 0.35 (39%) in optB88-vdW and 0.16 (18%) in RPBE. On average rev-vdW-DF2 put the 7 from the gas 0.56 eV (77%) too low, the 5 splittings on the surface 0.29 eV (31%) too low and the 3 recombinations 0.28 eV (22%) too high. In rev-vdW-DF2, 29 differences between them of over 0.2 eV (0.87 on average) were 58% off, and 86% had the right sign. So rev-vdW-DF2 missed our pass mark (0.2 eV and 25%, with differences under 50% off and 85% right in sign). RPBE met it. Trends between faces are barely tested. No measured case had a halogen, a precursor or a large ligand, or was on Mo or a silicide.", "In all 26 whole reactions that were checked against tabulated enthalpies (of metal halides, carbonyls and RuO₄), all four methods put the way from the gaseous precursor to the film too far uphill, by a mean 1.6 to 1.9 eV a molecule (47% to 57% of the mean size). Their spread doesn't show this error, and how it's shared among the steps is unknown.", "A random 162 steps were searched again on PET-MAD alone, about three times as hard and from another seed. In rev-vdW-DF2 its top was over 0.1 eV lower (about 14% of a typical barrier) in 24, and that much higher in 11. Only 10 of the lower ones were converged saddles that lead to the products, and those were at most 0.5 eV lower.", "As a test of the program alone, VASP made r²SCAN+rVV10 single points on the same structures for 1099 steps of smaller fragments without spin. Its barriers differed from our DFT code's by a mean 0.004 eV (0.6% of their mean size), and by at most 0.03."], "outcome": "The top is a saddle that was converged on DFT's forces, with a negative curvature along its mode. DFT relaxations from its two sides gave the structures before and after it. Those could stop at 0.05 eV/Å, so either may be a shelf and no true minimum.", "top_above_the_reactants_eV": {"rev-vdW-DF2": 0.32, "r²SCAN+rVV10": 0.26, "optB88-vdW": 0.31, "RPBE": 0.17, "range": "0.15 eV, 57% of their mean size (0.06 eV without RPBE)"}, "reaction_energy_eV": {"rev-vdW-DF2": -0.92, "r²SCAN+rVV10": -0.96, "optB88-vdW": -0.91, "RPBE": -1.02, "range": "0.11 eV, 12% of their mean size (0.05 eV without RPBE)", "signs": "agree"}, "rates": {"about": "By transition-state theory, at kT/h over the highest in free energy of the top and the two sides, with no tunnelling, diffusion or count of equivalent paths. Where two fragments meet, a constant is per site, and is to be multiplied by both coverages. The adsorbate's atoms vibrate harmonically on a rigid slab, with imaginary modes and those under 50 cm⁻¹ raised to that, which understates the entropy of what is loosely bound.", "°C": [200, 300, 400], "forward": {"rev-vdW-DF2_zero_point_change_to_the_top_eV": -0.01, "rev-vdW-DF2_prefactor_over_the_top_at_300_°C_per_s": "1.7e+12", "log10_rate_constant_per_s": {"rev-vdW-DF2": [8.9, 9.5, 9.9], "r²SCAN+rVV10": [9.5, 10.0, 10.3], "optB88-vdW": [9.0, 9.5, 10.0], "RPBE": [10.5, 10.8, 11.0], "range": [1.6, 1.3, 1.1], "range_without_RPBE": [0.6, 0.5, 0.4]}}, "backward": {"rev-vdW-DF2_zero_point_change_to_the_top_eV": -0.01, "rev-vdW-DF2_prefactor_over_the_top_at_300_°C_per_s": "1.9e+12", "log10_rate_constant_per_s": {"rev-vdW-DF2": [-0.8, 1.5, 3.1], "r²SCAN+rVV10": [-0.7, 1.6, 3.2], "optB88-vdW": [-0.7, 1.6, 3.2], "RPBE": [-0.3, 1.9, 3.4], "range": [0.5, 0.4, 0.3], "range_without_RPBE": [0.1, 0.1, 0.1]}}}, "in_rev-vdW-DF2": {"apart": {"WOBr2*": "W to 4 W; Br to 1 W (×2); O to 3 W", "WBr2*": "W to 4 W; Br to 1 W (×2)", "O*": "O to 3 W"}, "along_the_path": {"before": {"eV_against_the_top_on_the_structures_mesh": -0.02, "parting_W1–O4_Å": 2.18, "bonded": "W to 4 W; Br to 2 W; O to 3 W"}, "top": {"eV_against_the_top_on_the_structures_mesh": 0.0, "parting_W1–O4_Å": 2.4, "bonded": "W to 3 W; Br to 2 W; O to 3 W"}, "after": {"eV_against_the_top_on_the_structures_mesh": -0.47, "parting_W1–O4_Å": 3.32, "bonded": "W to 4 W; Br to 3 W; O to 3 W"}}, "at_the_top": {"bonds_to_the_slab_Å": {"W1–W(s)": [2.46, 2.54, 2.96], "Br3–W(s)": [2.75, 2.79], "O4–W(s)": [2.08, 2.1, 2.17]}, "own_bonds_Å": {"W1–Br2": 2.47, "W1–Br3": 2.54, "W1–O4": 2.4}, "bader_charge_e": -1.37, "bader_charges_e": {"W1": 0.72, "Br2": -0.49, "Br3": -0.47, "O4": -1.14}, "work_function_eV": {"clean": 5.02, "with_it": 5.25}, "d_band_centre_of_the_bonded_atoms_when_clean_eV": 0.0, "largest_move_of_a_slab_atom_Å": 0.13, "wavenumbers_cm-1": "23i 30 51 71 115 119 147 189 243 315 345 451", "structure_Å": "W1 0.00 0.00 1.98; Br2 0.33 1.20 4.11; Br3 0.73 -2.38 2.46; O4 -1.13 2.01 1.32; W(s) -0.65 -2.18 0.09; W(s) -1.61 0.32 0.05; W(s) 1.34 0.38 -0.05; W(s) 2.17 -2.26 0.08; W(s) -2.50 2.96 0.05; W(s) 0.30 2.89 0.09"}}, "run_times": ["a search for a fragment's poses with the learned potential PET-MAD (68 atoms): 418 s on 16 vCPUs (Intel Xeon).", "a search for a step's saddles with the learned potential PET-MAD (68 atoms): 1,091 s on 16 vCPUs (AMD EPYC).", "rev-vdW-DF2 search for a saddle and its ends in our DFT code, with the learned potential PET-MAD choosing the steps, 2 runs (68 atoms): 716 to 781 s each on 16 vCPUs (AMD EPYC).", "rev-vdW-DF2 relaxation of a slab in our DFT code (64 atoms): 78 s on 16 vCPUs (Intel Xeon).", "rev-vdW-DF2 single point on a slab in our DFT code, with a search for lower electronic states, 3 runs (64 to 68 atoms): 122 to 402 s each on 16 vCPUs (AMD EPYC, Intel Xeon).", "r²SCAN+rVV10 single point on a slab in our DFT code, with a search for lower electronic states, 2 runs (64 to 68 atoms): 126 to 151 s each on 16 vCPUs (AMD EPYC).", "optB88-vdW single point on a slab in our DFT code, with a search for lower electronic states, 2 runs (64 to 68 atoms): 45 to 69 s each on 16 vCPUs (AMD EPYC, Intel Xeon).", "RPBE single point on a slab in our DFT code, with a search for lower electronic states, 2 runs (64 to 68 atoms): 29 to 99 s each on 16 vCPUs (AMD EPYC, Intel Xeon).", "searches for saddles and their ends with a learned potential, and not DFT (68 atoms): 19 s on one shared H100.", "rev-vdW-DF2 force constants of an adsorbate by finite differences in our DFT code (68 atoms): 745 s on 16 vCPUs (AMD EPYC)."]}